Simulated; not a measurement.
{"formula": "Sr3Ni2Cu2Sb4", "space_group": "P-3m1", "property": "Mössbauer parameters", "of": {"nucleus": "121Sb"}, "method": {"name": "r²SCAN+rVV10", "program": "dft", "known_error": "In our tests its isomer shifts missed 16 measured ones by 0.5 mm/s on average, and its quadrupole couplings missed 83 measured ones of various elements, three of them Sb's, by 10% in the median."}, "notes": ["The parameters are for atoms at rest. Velocities are for the γ ray of 37.13 keV. The coupling is eQVzz, for the ground level's tabulated quadrupole moment Q of −543 mb (Stone, IAEA, INDC(NDS)-0833, 2021). A site's number counts its element's sites in the structure's order.", "The isomer shift is against InSb, from the density at the nucleus by a straight line that is fitted to the measured shifts of 16 sites. In our tests that line put InSb itself at +0.47 mm/s, and not at zero. How well it ranks similar crystals hasn't been tested.", "Spin–orbit coupling is left out, which can move the gradients at and beside Sb. In our tests it moved some heavy elements' by next to nothing, and Bi's in Bi₂Se₃ by over half."], "caution": "Some of these results are doubtful; see the notes after them.", "values": {"sites": {"Sb1": {"isomer_shift_mm_per_s": 2.04, "quadrupole_coupling_mm_per_s": 1.57, "Vzz_1e21_V_per_m2": -3.58, "asymmetry": 0, "Vzz_axis": "along c"}, "Sb2": {"isomer_shift_mm_per_s": 1.09, "quadrupole_coupling_mm_per_s": 1.08, "Vzz_1e21_V_per_m2": -2.46, "asymmetry": 0, "Vzz_axis": "along c (towards a neighbouring Ni)"}}, "mean_isomer_shift_mm_per_s": 1.57}, "structure": {"cell": {"a": 4.382, "c": 16.253}, "sites": [["Sr", "1a", 0, 0, 0], ["Sr", "2c", 0, 0, 0.2787], ["Ni", "2d", "1/3", "2/3", 0.4354], ["Cu", "2d", "1/3", "2/3", 0.8585], ["Sb", "2d", "1/3", "2/3", 0.1383], ["Sb", "2d", "1/3", "2/3", 0.587]], "relaxed_in": "r²SCAN+rVV10", "starting_structure": "a calculated one from the Alexandria database"}, "ground_state": {"method": "r²SCAN+rVV10", "program": "dft", "energy_above_hull_meV_per_atom": 86, "magnetic_order": "none"}, "notes_on_the_results": {"notes": ["At Sb1, a coarser mesh of k-points changes the quadrupole coupling by 0.12 mm/s.", "At Sb2, a coarser mesh of k-points changes the quadrupole coupling by 0.16 mm/s.", "By Löwdin's projections, Sb1's valence shell holds 1.48 s and 4.10 p electrons, of which the p orbital along the axis of Vzz holds 1.42 electrons, and the two across it 1.34 each on average; Sb2's valence shell holds 1.59 s and 3.74 p electrons, of which the p orbital along the axis of Vzz holds 1.26 electrons, and the two across it 1.24 each on average. These counts move charge from anions to cations, so they compare only between sites with like neighbours, and to about 0.03 electron. In our tests an imbalance of under 0.2 electron followed the gradient poorly. In a few test crystals an s electron was worth about −19 mm/s of shift, and a p electron +1."]}, "run_times": {"this_property": ["r²SCAN+rVV10 single point with electric field gradients, 2 runs (11 atoms): 23 s (363 k-points) and 26 s (900 k-points) on 16 vCPUs (Intel Xeon).", "r²SCAN+rVV10 single point (11 atoms, 363 k-points): 20 s on 16 vCPUs (Intel Xeon).", "Together these used 18 vCPU-minutes."]}}